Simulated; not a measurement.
{"formula": "C7H9NO2S", "space_group": "P1", "property": "refractive index and optical absorption", "method": {"name": "r²SCAN+rVV10 by independent particles, moved to HSE06's gap, without excitons, local fields, phonons or spin–orbit coupling", "program": "dft", "known_error": "In our tests on three crystals of molecules or rare-gas atoms the refractive index was 6 to 9% too high, partly because their relaxed cells are denser than the measured ones."}, "notes": ["Local fields, which are strong in a molecule or a molecular ion, would lower the index most along its bonds, and can halve the birefringence, though they hardly changed a carbonate's.", "The onsets rest on HSE06's gap, which is too narrow in such crystals, and leave out excitons, which lower a real edge and so take back much of that error, or reverse it. In our two tests, that gap lay 0.3 and 0.4 eV above the measured edge of absorption.", "Coordinates of k are in the reciprocal axes of the conventional cell.", "The remaining notes are on the crystal's structure and ground state.", "In a crystal of molecules, the gap in r²SCAN+rVV10 was typically 35 to 45% narrower than by G₀W₀ in our tests."], "values": {"refractive_index_at_long_wavelengths": 1.73, "electronic_permittivity": 3.0, "refractive_index_at_589_nm": 1.77, "refractive_index_at_589_nm_by_polarisation": {"nearly perpendicular to the ac plane": 1.68, "at 6° from a": 1.74, "at 8° from c": 1.89}, "birefringence_at_long_wavelengths": 0.182, "birefringence_at_589_nm": 0.211, "abbe_number": 27, "onset_of_direct_absorption_at_1_per_μm_eV": 5.11, "onset_above_band_gap_eV": 0.01, "onset_of_direct_absorption_at_10_per_μm_eV": 5.19, "direct_absorption_at_589_nm_per_μm": 0, "efficiency_of_an_ideal_solar_cell_0.5_μm_thick_by_direct_absorption_percent": 0.0}, "structure": {"cell": {"a": 4.992, "b": 8.16, "c": 9.66, "alpha": 102.98, "beta": 101.73, "gamma": 90.09}, "sites": [["C", "1a", 0, 0, 0], ["C", "1a", 0.0218, 0.0098, 0.1474], ["C", "1a", 0.0961, 0.4789, 0.9228], ["C", "1a", 0.1235, 0.4996, 0.0715], ["C", "1a", 0.2799, 0.3811, 0.8535], ["C", "1a", 0.3323, 0.4252, 0.1528], ["C", "1a", 0.3607, 0.452, 0.3137], ["C", "1a", 0.4893, 0.3055, 0.9315], ["C", "1a", 0.5138, 0.3281, 0.0806], ["C", "1a", 0.5967, 0.8133, 0.9467], ["C", "1a", 0.6213, 0.8253, 0.0941], ["C", "1a", 0.7885, 0.9007, 0.9004], ["C", "1a", 0.8343, 0.9222, 0.1967], ["C", "1a", 0.8579, 0.9304, 0.355], ["H", "1a", 0.0262, 0.0161, 0.4216], ["H", "1a", -0.0212, 0.5746, 0.1252], ["H", "1a", 0.1455, 0.069, 0.9626], ["H", "1a", 0.1873, 0.087, 0.2254], ["H", "1a", 0.1623, 0.4411, 0.3429], ["H", "1a", 0.3612, 0.7541, 0.6274], ["H", "1a", 0.3652, 0.9685, 0.6395], ["H", "1a", 0.4299, 0.7375, 0.869], ["H", "1a", 0.4944, 0.3621, 0.3575], ["H", "1a", 0.4484, 0.5784, 0.3698], ["H", "1a", 0.471, 0.7584, 0.1305], ["H", "1a", 0.6317, 0.2302, 0.8764], ["H", "1a", 0.6762, 0.268, 0.1412], ["H", "1a", 0.6691, 0.9716, 0.3902], ["H", "1a", 0.8301, 0.2562, 0.5998], ["H", "1a", 0.8547, 0.4668, 0.6052], ["H", "1a", 0.8921, 0.8061, 0.3788], ["H", "1a", 0.9325, 0.5376, 0.8618], ["O", "1a", 0.3773, 0.2046, 0.6106], ["O", "1a", 0.3874, 0.5128, 0.6482], ["O", "1a", 0.9052, 0.722, 0.6638], ["O", "1a", 0.9037, 0.0315, 0.6977], ["N", "1a", 0.4671, 0.86, 0.6252], ["N", "1a", 0.9424, 0.3533, 0.5855], ["S", "1a", 0.261, 0.3615, 0.6659], ["S", "1a", 0.7803, 0.8784, 0.7131]], "relaxed_in": "r²SCAN+rVV10", "starting_structure": "a measured one from the Crystallography Open Database"}, "ground_state": {"method": "r²SCAN+rVV10", "program": "dft", "energy_above_hull_meV_per_atom": 191, "magnetic_order": "none"}, "notes_on_the_results": {"notes": ["Every transition is moved up by 0.80 eV, which makes the least direct gap 5.11 eV, as in HSE06. That is also its band gap, to within 0.02 eV.", "The transition across r²SCAN+rVV10's least direct gap, at the zone-boundary point k = (0, 0, 0.5), is weak: its Kane energy 2|p|²/m is 0.58 eV, as a mean over polarisations. The first transition at that point whose mean Kane energy is 1 eV or more lies 0.29 eV higher. But absorption is strong just above that gap, so the transition across the least direct gap doesn't describe the edge.", "The polarisations' onsets lie close together: their spread, from where one reaches 1 per μm to where all do, is 0.06 eV.", "Up to 12 eV, the mean ε₂, smoothed by 0.1 eV, has peaks of 6.1 at 5.5 eV, 5.0 at 6.2 eV and 2.1 at 9.6 eV.", "The remaining notes are on the crystal's structure and ground state.", "Its volume ends 8% smaller than in the measured structure from which it began. The calculation leaves out thermal and zero-point expansion."]}, "run_times": {"this_property": ["HSE06 single point with band energies (40 atoms, 16 k-points, bands at 7 k-points): 27 s on 16 vCPUs (AMD EPYC).", "r²SCAN+rVV10 single point with independent-particle optics (40 atoms, 54 k-points, 154 bands, k·p interpolation between the k-points): 34 s on 16 vCPUs (AMD EPYC).", "r²SCAN+rVV10 single point with independent-particle optics (40 atoms, 54 k-points, 1 k-point for the optics, 60 empty bands): 40 s on 16 vCPUs (AMD EPYC).", "Together these used 27 vCPU-minutes."]}}